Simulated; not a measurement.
{"material": "TiAl(101) on CaO(110) (rock salt structure)", "family": "metal films on oxides and halides", "design": {"metal": "TiAl(101)", "substrate": "CaO(110)"}, "interface": "TiAl(101) on CaO(110) (rock salt structure)", "metal_structure": "L1₀", "model": "A clean film on a clean face, at 0 K. It is strained to a common cell with at least six of its atoms to a layer, and never to a smaller one or a multiple of that, even where the two lattices match, so it usually meets the face at many different sites. The work of adhesion is the work to part them, or twice the metal's surface energy if that is less. The contact angle follows from it by the Young–Dupré equation.", "method": "r²SCAN+rVV10 with PAW at 450 eV, in the DFT code. The learned potential PET-MAD searched for the face's reconstruction and the film's placing, and DFT relaxed the lowest that it found, with the ceramic's lower half held and the film's outer layers rigid. There is no dipole correction. Each material's crystal and surface energy, and an insulator's band edges, were calculated once beforehand, and aren't among this design's timed runs.", "check_against_measurements": {"summary": "The work of adhesion was compared with published wetting, mostly read at second hand (Harding 1970, Ogino 1973, Li 1992, Gladkikh 2015, and others). Nearly all is of liquid drops, whose works were divided by 0.78, the median ratio of the liquids' measured tensions to the calculated surface energies. On 46 pairs, changes were 0.73 J/m² off, against 0.84 for predicting none, but changes of substrate alone were no better than predicting none, and Fe, Co and Ni on silica came out about 1 J/m² too low. So the least change is supported only for a change of metal. A single contact angle, fitted to all pairs, does better, at 0.60. Pairs that reacted in the laboratory were left out, though some are allowed here, such as Ti on MgO. The angle was not scored, and the height and the barrier are unchecked. Three pairs that were found later, on Y₂O₃ and BaTiO₃, were missed by 0.4 to 0.6 J/m², and leave those figures nearly as they are. Only 16 of the listed crystals were compared, so the rest are unchecked, as are films of Sb, Bi and compounds.", "properties": {"work of adhesion": {"bar": "missed, with an error in a change of 0.73 J/m² where at most 0.45 was allowed, and 73% of signs right where 80% were needed", "least_change_taken_as_resolved": "0.8 J/m²"}}, "failed": {"a work of adhesion's change between two substrates": "an error in a change of 0.68 J/m², against a bar of 0.45 and 0.60 for predicting no change"}}, "warnings": ["The film is perfectly ordered, and none of its elements is let gather at a face. Its contact angle is only formal."], "work_of_adhesion_J_per_m2": 1.78, "work_to_part_J_per_m2": 1.78, "work_to_part_before_sides_relax_J_per_m2": 2.88, "work_to_part_by_PET_MAD_J_per_m2": 1.45, "given_back_as_sides_relax_J_per_m2": {"film": 0.7, "ceramic": 0.39}, "contact_angle_degrees": 97, "metal_surface_energy_J_per_m2": 2.05, "ceramic_surface_energy_mean_of_both_faces_J_per_m2": 1.89, "first_layer_above_highest_ceramic_atom_angstrom": 2.45, "first_layer_to_nearest_ceramic_atom": {"Al–Ca": {"least_angstrom": 2.94, "mean_angstrom": 3.24, "film_atoms": 6, "film_atoms_near_the_least": 4, "near_means_within_angstrom": 0.35}, "Al–O": {"least_angstrom": 3.35, "mean_angstrom": 3.51, "film_atoms": 6, "film_atoms_near_the_least": 6, "near_means_within_angstrom": 0.35}, "Ti–Ca": {"least_angstrom": 3.04, "mean_angstrom": 3.23, "film_atoms": 6, "film_atoms_near_the_least": 5, "near_means_within_angstrom": 0.35}, "Ti–O": {"least_angstrom": 1.87, "mean_angstrom": 2.86, "film_atoms": 6, "film_atoms_near_the_least": 3, "near_means_within_angstrom": 0.35}}, "in_the_top_angstrom_of_a_cell_of_the_bare_face": "1 Ca and 1 O", "area_angstrom2": 80.8, "film_principal_strains": [-0.011, -0.0166], "angle_as_laid_between_film_shortest_in_plane_bond_and_face_shortest_repeat_degrees": 35.3, "k_mesh": [3, 3, 1], "electron_barrier_with_HSE06_edges_eV": 1.65, "ceramic_HSE06_gap_on_its_mesh_eV": 5.31, "barrier_range_over_the_middle_atoms_eV": 0.87, "barrier_definition": "The bulk's HSE06 conduction edge, lined up on the electrostatic potential at the slab's middle atoms, less the slab's r²SCAN+rVV10 Fermi level. The range is the span of those atoms' line-ups. That span is between single sites of a thin, relaxed slab, and isn't the mean's error. In 173 test designs the innermost atoms alone moved the mean by at most about 0.25 eV.", "bulk_HSE06_and_r2SCAN_edges_seconds_on_16_CPUs": 8, "crystals": ["TiAl is indexed in P4/mmm, with a = 2.806 Å, c = 4.057 Å, as DFT relaxed it. It started from the Materials Project's entry mp-1953, which PET-MAD relaxed first."], "structure_relaxed_by_PET_MAD": {"cell_angstrom": [[-6.76, 4.78, 0.0], [-3.38, -9.559, 0.0], [0.0, 0.0, 27.462]], "elements": ["Ca", "Ca", "Ca", "Ca", "Ca", "O", "O", "O", "O", "O", "Ca", "Ca", "Ca", "Ca", "Ca", "O", "O", "O", "O", "O", "Ca", "Ca", "Ca", "Ca", "Ca", "O", "O", "O", "O", "O", "Ca", "Ca", "Ca", "Ca", "Ca", "O", "O", "O", "O", "O", "Ca", "Ca", "Ca", "Ca", "Ca", "O", "O", "O", "O", "O", "Ti", "Ti", "Ti", "Ti", "Ti", "Ti", "Al", "Al", "Al", "Al", "Al", "Al", "Ti", "Ti", "Ti", "Ti", "Ti", "Ti", "Al", "Al", "Al", "Al", "Al", "Al", "Ti", "Ti", "Ti", "Ti", "Ti", "Ti", "Al", "Al", "Al", "Al", "Al", "Al", "Ti", "Ti", "Ti", "Ti", "Ti", "Ti", "Al", "Al", "Al", "Al", "Al", "Al"], "positions_angstrom": [[-5.073, -2.389, 5.5], [-5.073, 2.391, 5.5], [-1.693, -2.389, 5.5], [-5.073, -7.169, 5.5], [-8.452, -2.389, 5.5], [-5.069, -4.781, 5.531], [-5.069, -0.001, 5.531], [-8.449, -0.001, 5.531], [-1.689, -0.001, 5.531], [-8.449, -4.781, 5.531], [-6.759, -4.781, 7.042], [-6.759, -0.002, 7.042], [-3.379, -4.781, 7.042], [-3.379, -0.002, 7.042], [-6.759, 4.778, 7.042], [-6.76, -2.39, 7.043], [-6.76, 2.39, 7.043], [-3.38, -2.39, 7.043], [-3.38, 2.39, 7.043], [-3.38, -7.17, 7.043], [-5.07, -2.39, 8.796], [-5.07, 2.39, 8.796], [-1.69, -2.39, 8.796], [-5.07, -7.17, 8.796], [-8.45, -2.39, 8.796], [-5.07, -4.78, 8.796], [-5.07, 0.0, 8.796], [-1.69, -4.78, 8.796], [-1.69, 0.0, 8.796], [-8.45, -4.78, 8.796], [-6.759, -4.78, 10.429], [-6.757, 0.004, 10.431], [-3.38, -4.778, 10.535], [-3.354, 0.047, 10.485], [-10.166, -4.822, 10.481], [-6.76, -2.386, 10.485], [-6.868, 2.358, 10.53], [-3.345, -2.396, 10.555], [-3.276, 2.424, 10.53], [-3.421, -7.159, 10.552], [-5.121, -2.029, 12.123], [-5.071, 2.397, 12.144], [-1.706, -2.521, 12.188], [-5.054, -7.036, 12.19], [-8.405, -2.746, 12.113], [-4.877, -4.467, 12.429], [-5.083, 0.142, 11.828], [-8.647, -0.311, 12.437], [-1.682, 0.012, 12.382], [-8.438, -4.912, 11.817], [-11.403, 0.617, 14.255], [-11.819, -4.783, 14.233], [-8.88, -0.644, 14.258], [-9.595, -6.368, 15.162], [-13.509, 2.39, 15.163], [-14.028, -3.185, 15.153], [-10.95, 3.535, 15.01], [-11.472, -2.029, 15.118], [-8.714, 2.031, 15.116], [-9.276, -3.511, 15.011], [-6.41, 0.444, 14.907], [-13.863, -0.418, 14.922], [-9.281, 3.589, 17.306], [-9.836, -1.974, 17.337], [-7.058, 1.973, 17.395], [-7.638, -3.634, 17.361], [-11.592, 5.104, 17.322], [-12.146, -0.438, 17.26], [-11.819, 2.322, 17.302], [-12.395, -3.222, 17.337], [-9.625, 0.764, 17.238], [-10.186, -4.776, 17.298], [-7.376, -0.812, 17.274], [-14.661, -1.642, 17.35], [-10.239, 2.253, 19.655], [-10.802, -3.324, 19.655], [-7.985, 0.659, 19.655], [-8.549, -4.917, 19.655], [-12.492, 3.846, 19.655], [-13.055, -1.73, 19.655], [-12.773, 1.058, 19.655], [-13.337, -4.519, 19.655], [-10.52, -0.536, 19.655], [-11.084, -6.112, 19.655], [-8.267, -2.129, 19.655], [-15.59, -2.925, 19.655], [-11.15, 0.964, 21.962], [-11.713, -4.613, 21.962], [-8.897, -0.63, 21.962], [-9.46, -6.206, 21.962], [-13.403, 2.557, 21.962], [-13.966, -3.02, 21.962], [-10.868, 3.752, 21.962], [-11.432, -1.824, 21.962], [-8.615, 2.159, 21.962], [-9.178, -3.418, 21.962], [-6.362, 0.565, 21.962], [-13.685, -0.231, 21.962]]}, "structure_relaxed_by_DFT": {"cell_angstrom": [[-6.76, 4.78, 0.0], [-3.38, -9.559, 0.0], [0.0, 0.0, 27.462]], "elements": ["Ca", "Ca", "Ca", "Ca", "Ca", "O", "O", "O", "O", "O", "Ca", "Ca", "Ca", "Ca", "Ca", "O", "O", "O", "O", "O", "Ca", "Ca", "Ca", "Ca", "Ca", "O", "O", "O", "O", "O", "Ca", "Ca", "Ca", "Ca", "Ca", "O", "O", "O", "O", "O", "Ca", "Ca", "Ca", "Ca", "Ca", "O", "O", "O", "O", "O", "Ti", "Ti", "Ti", "Ti", "Ti", "Ti", "Al", "Al", "Al", "Al", "Al", "Al", "Ti", "Ti", "Ti", "Ti", "Ti", "Ti", "Al", "Al", "Al", "Al", "Al", "Al", "Ti", "Ti", "Ti", "Ti", "Ti", "Ti", "Al", "Al", "Al", "Al", "Al", "Al", "Ti", "Ti", "Ti", "Ti", "Ti", "Ti", "Al", "Al", "Al", "Al", "Al", "Al"], "positions_angstrom": [[-5.073, -2.389, 5.5], [-5.073, 2.391, 5.5], [-1.693, -2.389, 5.5], [-5.073, -7.169, 5.5], [-8.452, -2.389, 5.5], [-5.069, -4.781, 5.531], [-5.069, -0.001, 5.531], [-8.449, -0.001, 5.531], [-1.689, -0.001, 5.531], [-8.449, -4.781, 5.531], [-6.759, -4.781, 7.042], [-6.759, -0.002, 7.042], [-3.379, -4.781, 7.042], [-3.379, -0.002, 7.042], [-6.759, 4.778, 7.042], [-6.76, -2.39, 7.043], [-6.76, 2.39, 7.043], [-3.38, -2.39, 7.043], [-3.38, 2.39, 7.043], [-3.38, -7.17, 7.043], [-5.07, -2.39, 8.796], [-5.07, 2.39, 8.796], [-1.69, -2.39, 8.796], [-5.07, -7.17, 8.796], [-8.45, -2.39, 8.796], [-5.07, -4.78, 8.796], [-5.07, 0.0, 8.796], [-1.69, -4.78, 8.796], [-1.69, 0.0, 8.796], [-8.45, -4.78, 8.796], [-6.743, -4.78, 10.443], [-6.774, 0.003, 10.449], [-3.38, -4.777, 10.523], [-3.358, 0.048, 10.482], [-10.163, -4.824, 10.477], [-6.758, -2.389, 10.478], [-6.858, 2.365, 10.504], [-3.351, -2.388, 10.531], [-3.278, 2.418, 10.511], [-3.416, -7.164, 10.527], [-5.116, -2.035, 12.109], [-5.072, 2.399, 12.135], [-1.703, -2.493, 12.145], [-5.053, -7.053, 12.155], [-8.417, -2.742, 12.089], [-4.881, -4.506, 12.377], [-5.082, 0.135, 11.809], [-8.608, -0.26, 12.345], [-1.679, 0.003, 12.338], [-8.432, -4.91, 11.792], [-11.356, 0.596, 14.206], [-11.788, -4.778, 14.209], [-8.868, -0.575, 14.17], [-9.561, -6.335, 15.125], [-13.481, 2.402, 15.14], [-13.994, -3.164, 15.116], [-10.919, 3.555, 15.008], [-11.436, -2.02, 15.077], [-8.673, 2.072, 15.072], [-9.252, -3.484, 14.997], [-6.374, 0.476, 14.882], [-13.841, -0.394, 14.889], [-9.283, 3.593, 17.308], [-9.839, -1.965, 17.332], [-7.068, 1.979, 17.366], [-7.65, -3.642, 17.327], [-11.596, 5.091, 17.293], [-12.154, -0.465, 17.229], [-11.821, 2.312, 17.271], [-12.394, -3.229, 17.291], [-9.62, 0.772, 17.177], [-10.192, -4.777, 17.249], [-7.378, -0.813, 17.237], [-14.661, -1.653, 17.313], [-10.255, 2.228, 19.611], [-10.819, -3.348, 19.611], [-8.002, 0.635, 19.611], [-8.566, -4.941, 19.611], [-12.508, 3.822, 19.611], [-13.072, -1.755, 19.611], [-12.79, 1.034, 19.611], [-13.354, -4.543, 19.611], [-10.537, -0.56, 19.611], [-11.1, -6.136, 19.611], [-8.284, -2.153, 19.611], [-15.607, -2.95, 19.611], [-11.167, 0.939, 21.918], [-11.73, -4.637, 21.918], [-8.914, -0.654, 21.918], [-9.477, -6.23, 21.918], [-13.42, 2.533, 21.918], [-13.983, -3.044, 21.918], [-10.885, 3.728, 21.918], [-11.448, -1.849, 21.918], [-8.632, 2.134, 21.918], [-9.195, -3.442, 21.918], [-6.379, 0.541, 21.918], [-13.702, -0.256, 21.918]]}, "notes_on_the_results": {"warnings": ["The ceramic's top, from which the height is taken, is at its highest O, and 0.30 Å above the bare face's. Of the atoms in its outer 1 Å, 3 of 5 O have risen by 0.29 to 0.33 Å and 2 of 5 O have sunk by 0.24 to 0.26 Å. The rest have kept their heights within 0.1 Å."]}, "run_times": ["search of a film's placings with PET-MAD (98 atoms): 71 s on 16 vCPUs (AMD EPYC).", "r²SCAN+rVV10 relaxation of a slab, 5 runs (48 to 98 atoms): 26 to 306 s each on 16 vCPUs (AMD EPYC).", "r²SCAN+rVV10 levels of a slab (98 atoms): 63 s on 16 vCPUs (AMD EPYC)."]}